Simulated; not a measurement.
{"formula": "CdPo", "space_group": "F-43m", "property": "Seebeck coefficient against doping and temperature", "of": {"carriers": "holes"}, "method": {"name": "Boltzmann equation at a constant relaxation time, on HSE06's bands with spin–orbit coupling, as our own script fitted them to its levels and r²SCAN's", "program": "The DFT code and BoltzTraP2 26.3.1", "known_error": "In our tests on five undoped semimetals at 300 K, it had the wrong sign in two, and missed the measured coefficients by 8 to 79 μV/K, while it gave another, Fe₂VAl, a false gap of about 1 eV. In later tests with the DFT code on ScAs and WSi₂, whose bands overlap by over 1 eV, it had the right signs, and missed their small coefficients by up to 7 μV/K. In our tests on 16 doped crystals with gaps under 1 eV in r²SCAN, it missed 66 measured coefficients by 20 μV/K in the median, and nine in ten by under 70."}, "notes": ["BoltzTraP2 interpolated the bands from 71 k-points that symmetry leaves distinct, and misses further points near the edges by about 1 meV.", "The undoped values hang on the gap, and the coefficient above all on the assumption that electrons and holes have the same relaxation time.", "Each mass is that of one parabolic band with as many holes and the same conductivity or Seebeck coefficient. Those are of the holes alone, and count the undoped crystal's own among them.", "While one sign of carrier conducts, the coefficient depends on how the relaxation time changes with energy, and not on its length. The second set of values has scattering in proportion to the density of states, which in doped crystals missed measurements by more, nearly always falling short, and sometimes had the wrong sign.", "The highest power factor is sought among the dopings of 10¹⁷ to 10²¹ per cm³ that give the coefficient the carriers' own sign, and leave the Fermi level within 0.5 eV of the gap.", "Doping only moves the Fermi level in the static crystal's bands, which is crude at 10²¹ per cm³. Phonon drag and polarons are left out, and whether the crystal can be so doped or so heated isn't calculated.", "The remaining notes are on the crystal's structure and ground state.", "Nearly all the compounds of Po from which the hull is built are copies of like elements' compounds, so a missing competing phase is likelier than usual."], "caution": "Some of these results are doubtful; see the notes after them.", "structure": {"cell": {"a": 6.706}, "sites": [["Cd", "4a", 0, 0, 0], ["Po", "4c", 0.25, 0.25, 0.25]], "relaxed_in": "r²SCAN+rVV10", "starting_structure": "a measured one from the Crystallography Open Database"}, "values": {"net_doping_per_cm3": [1e+18, 1e+19, 1e+20, 1e+21], "seebeck_coefficient_microvolt_per_K": {"300 K": [-32, 149, 80, null], "600 K": [-45, 53, 136, null], "900 K": [-44, 6, 161, null]}, "seebeck_coefficient_with_scattering_by_density_of_states_microvolt_per_K": {"300 K": [-102, -123, 45, null], "600 K": [-85, -108, 2, null], "900 K": [-77, -89, -65, null]}, "conductivity_over_relaxation_time_1e18_per_ohm_m_s": {"300 K": [0.53, 0.73, 5.6, null], "600 K": [1.5, 1.4, 5.5, null], "900 K": [2.8, 2.6, 5.6, null]}, "undoped_seebeck_coefficient_microvolt_per_K": {"300 K": -61, "600 K": -54, "900 K": -49}, "undoped_seebeck_coefficient_with_scattering_by_density_of_states_microvolt_per_K": {"300 K": -91, "600 K": -82, "900 K": -75}, "undoped_conductivity_over_relaxation_time_1e18_per_ohm_m_s": {"300 K": 0.59, "600 K": 1.6, "900 K": 2.8}, "undoped_carriers_of_each_sign_per_cm3": {"300 K": 1.6e+18, "600 K": 5.1e+18, "900 K": 1e+19}, "fermi_level_below_the_valence_band_top_eV": {"300 K": [-0.04, 0.01, 0.13, null], "600 K": [-0.09, -0.04, 0.11, null], "900 K": [-0.13, -0.09, 0.08, null]}, "conductivity_mass_in_electron_masses": {"300 K": [0.48, 0.48, 0.5, null], "600 K": [0.5, 0.5, 0.52, null], "900 K": [0.52, 0.52, 0.54, null]}, "seebeck_mass_in_electron_masses": {"300 K": [0.58, 0.58, 0.6, null], "600 K": [0.6, 0.6, 0.61, null], "900 K": [0.62, 0.62, 0.63, null]}, "highest_power_factor_over_relaxation_time_1e10_W_per_m_K2_s": {"300 K": 3.8, "600 K": 11, "900 K": 20}, "doping_at_that_power_factor_per_cm3": {"300 K": 6e+19, "600 K": 2e+20, "900 K": 4e+20}, "seebeck_coefficient_at_that_power_factor_microvolt_per_K": {"300 K": 109, "600 K": 111, "900 K": 106}, "gap_of_these_bands_eV": 0.0}, "ground_state": {"method": "r²SCAN+rVV10", "program": "dft", "energy_above_hull_meV_per_atom": 0, "magnetic_order": "none"}, "notes_on_the_results": {"notes": ["The bands are r²SCAN's, corrected by a fit to HSE06's own levels at 55 k-points. Near the edges the fit misses a point that is left out of it by about 1 meV, on average.", "The bands have next to no gap or overlap, against next to no gap or overlap in r²SCAN with spin–orbit coupling. A narrow gap or an overlap can change much with the method, and these results with it.", "Within 0.3 eV of their top, the valence bands have maxima at Γ (one valley).", "If the real crystal has a gap, even HSE06 may leave it too narrow or closed, since the structure was relaxed without one, which can move the bonds that set it.", "The undoped crystal's own electrons and holes change the coefficient by 10 μV/K or more up to 10¹⁹ per cm³ at 300 K, up to 10¹⁹ at 600 K and up to 10²⁰ at 900 K, and the second set's often at heavier doping and lower temperature too. Those values, of which some even have their sign reversed, hang on the gap, and on giving electrons and holes the same relaxation time.", "A null Seebeck coefficient at one doping is where the Fermi level would lie over 0.5 eV beyond the gap, which wasn't calculated.", "The remaining notes are on the crystal's structure and ground state.", "The ground state's bands, in r²SCAN+rVV10, touch or overlap only slightly, and that functional can close a real gap."]}, "run_times": {"this_property": ["r²SCAN single point, 2 runs (2 atoms): 2 s (5×5×5 k-mesh) and 10 s (14×14×14 k-mesh) on 4 vCPUs (Intel Xeon).", "r²SCAN single point with band energies, 3 runs (2 atoms, 9×9×9 k-mesh): from 5 s (bands at 2 k-points) to 11 s (bands at 332 k-points) on 4 vCPUs (Intel Xeon), summing to 23 s.", "r²SCAN+SOC single point with band energies, 5 runs (2 atoms, 9×9×9 k-mesh): from 10 s (bands at 16 k-points) to 19 s (bands at 29 k-points) on 4 vCPUs, summing to 66 s.", "Gaussian-process model of a hybrid's correction to the bands, 3 runs: 1 s each on 4 vCPUs (AMD EPYC), summing to 3 s.", "HSE06+SOC single point with band energies, 2 runs (2 atoms, 5×5×5 k-mesh, light settings): 3.7 min (bands at 20 k-points) and 6.8 min (bands at 25 k-points) on 16 vCPUs (Intel Xeon).", "BoltzTraP2, band interpolation and Boltzmann transport (2 atoms, 6 bands, 71 irreducible k-points): 11 s on 4 vCPUs (AMD EPYC).", "BoltzTraP2, band interpolation and search for valleys (2 atoms, 6 bands, 71 irreducible k-points): 12 s on 4 vCPUs (AMD EPYC).", "Together these used 3.0 vCPU-hours."]}}